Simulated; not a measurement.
{"formula": "Rb2CaCd2S4", "space_group": "C2/m", "property": "effective masses", "method": {"name": "r²SCAN+rVV10 without spin–orbit coupling or phonons, as the bare bands' conductivity masses, averaged over each edge's carriers at 300 K", "program": "The DFT code and BoltzTraP2 26.3.1", "known_error": "In our tests against HSE06 with spin–orbit coupling, r²SCAN's mean masses were 8% off for the electrons of 12 semiconductors and 13% off for the holes of nine, which were mostly too light."}, "notes": ["A carrier's mass is the harmonic mean over directions.", "The distance to the next band is the least at one k-point, among the states within 0.1 eV of the edge.", "The remaining notes are on the crystal's structure and ground state.", "The gap in r²SCAN+rVV10 is typically 20 to 30% too narrow, by our tests."], "structure": {"cell": {"a": 15.725, "b": 4.163, "c": 7.796, "beta": 108.69}, "sites": [["Rb", "4i", 0.1239, 0, 0.5432], ["Ca", "2a", 0, 0, 0], ["Cd", "4i", 0.3312, 0, 0.0198], ["S", "4i", 0.206, 0, 0.1838], ["S", "4i", 0.4845, 0, 0.2349]], "relaxed_in": "r²SCAN+rVV10", "starting_structure": "a calculated one from the Alexandria database"}, "values": {"electron_mass_mₑ": 0.31, "electron_masses_by_direction_mₑ": {"along b": 0.28, "along a": 0.29, "normal to the ab plane": 0.38}, "electron_density_of_states_mass_mₑ": 0.3, "effective_density_of_conduction_states_at_300_K_per_cm3": 4.2e+18, "conduction_bottom_at": "Γ", "distance_to_the_next_conduction_band_eV": 1.18, "hole_mass_mₑ": 1.1, "hole_masses_by_direction_mₑ": {"at 4° from c": 0.46, "at 4° from the normal to the bc plane": 3.7, "along b": 5.2}, "hole_density_of_states_mass_mₑ": 2.3, "effective_density_of_valence_states_at_300_K_per_cm3": 8.9e+19, "valence_top_at": "Γ", "distance_to_the_next_valence_band_eV": 0.11}, "ground_state": {"method": "r²SCAN+rVV10", "program": "dft", "energy_above_hull_meV_per_atom": 16, "magnetic_order": "none"}, "run_times": {"this_property": ["r²SCAN+rVV10 single point with band energies, 5 runs (9 atoms, 36 k-points): from 8 s (bands at 69 k-points) to 12 s (bands at 320 k-points) on 16 vCPUs (Intel Xeon), summing to 51 s.", "r²SCAN+rVV10 single point with band energies (9 atoms, 36 k-points, bands at 1 k-point): 15 s on 4 vCPUs (Intel Xeon).", "BoltzTraP2, band interpolation and Boltzmann transport (9 atoms, 4 bands, 585 irreducible k-points): 4 s on 4 vCPUs (AMD EPYC).", "Together these used 15 vCPU-minutes."]}}